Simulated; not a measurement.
{"formula": "Cd4ZnS5", "space_group": "R3m", "property": "band gap", "method": {"name": "HSE06, without phonons or spin–orbit coupling, but for the values that name the coupling", "program": "dft", "known_error": "In our tests on 150 semiconductors to which it gave 1 to 4 eV, HSE06 missed the measured gap by 0.3 eV on average, and was up to about 1 eV too narrow in ionic ones."}, "values": {"band_gap_eV": 2.2, "gap_type": "direct", "valence_top_at": "Γ", "conduction_bottom_at": "Γ", "least_direct_gap_eV": 2.2, "band_gap_with_spin_orbit_eV": 2.18}, "structure": {"cell": {"a": 4.078, "c": 50.372}, "sites": [["Cd", "3a", 0, 0, 0], ["Cd", "3a", 0, 0, 0.1963], ["Cd", "3a", 0, 0, 0.4019], ["Cd", "3a", 0, 0, 0.5981], ["Zn", "3a", 0, 0, 0.7988], ["S", "3a", 0, 0, 0.0503], ["S", "3a", 0, 0, 0.2465], ["S", "3a", 0, 0, 0.4524], ["S", "3a", 0, 0, 0.6484], ["S", "3a", 0, 0, 0.8449]], "relaxed_in": "r²SCAN", "starting_structure": "a calculated one from the Alexandria database"}, "ground_state": {"method": "r²SCAN", "program": "dft", "energy_above_hull_meV_per_atom": 24, "band_gap_eV": 1.62, "magnetic_order": "none"}, "notes_on_the_results": {"notes": ["The gap with spin–orbit coupling is HSE06's, less the 0.02 eV that the coupling takes from the gap in r²SCAN on this structure."]}, "run_times": {"this_property": ["HSE06 single point (10 atoms, 49 k-points): 29 s on 16 vCPUs (AMD EPYC).", "r²SCAN+SOC single point with band energies (10 atoms, 49 k-points, with a search for the band edges): 1.8 min on 16 vCPUs (Intel Xeon).", "Together these used 37 vCPU-minutes.", "Of these, the runs added for a study of the band edges with spin–orbit coupling used 29 vCPU-minutes."]}}